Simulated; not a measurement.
{"material": "amorphous Ge₂₄Se₆₂Te₁₄", "nominal_atomic_percent": {"Ge": 24.0, "Se": 62.0, "Te": 14.0}, "how_its_cells_were_made": "A learned potential (a NEP) cooled 6 melts of about 100 atoms (starting temperature 1200 K) at 0.7 K/ps, under 0.3 GPa, and another, PET-MAD, annealed them. VASP, in r²SCAN+rVV10 without spin, then relaxed each glass's atoms and volume at 0 K. The melts were cooled under a load, which was chosen to bring six trial glasses near their measured densities. So fast a quench leaves more disorder than a real glass has, and the composition may really crystallise or unmix.", "cell": "Number 5 of 6. One cell's values scatter about the glass's.", "atoms_in_the_cell": {"Ge": 24, "Se": 62, "Te": 14}, "structure": {"method": "A learned potential's quench, last relaxed in r²SCAN+rVV10 by our DFT code.", "cubic_cell_side_angstrom": 14.835, "positions_angstrom": {"Ge": [[13.39, 6.56, 4.37], [7.42, 0.93, 11.81], [9.96, 6.62, 8.66], [8.64, 1.49, 6.46], [3.54, 12.03, 9.61], [13.46, 11.9, 0.21], [3.11, 4.94, 10.12], [11.26, 7.12, 11.65], [0.33, 1.37, 5.87], [6.07, 1.73, 3.86], [1.48, 8.56, 5.09], [9.56, 13.36, 5.96], [12.91, 3.28, 5.14], [13.66, 9.65, 2.99], [4.43, 14.02, 4.0], [5.45, 4.57, 1.5], [1.72, 7.59, 8.67], [6.23, 8.18, 0.72], [2.53, 14.45, 7.08], [4.59, 7.82, 3.14], [5.56, 3.16, 10.73], [2.05, 13.17, 1.22], [12.45, 8.4, 14.69], [14.55, 0.53, 0.13]], "Se": [[14.33, 8.14, 1.26], [4.26, 5.47, 3.36], [9.32, 5.73, 12.14], [1.91, 5.28, 8.11], [6.35, 2.14, 6.18], [3.7, 10.51, 7.78], [8.52, 8.14, 9.91], [7.69, 11.94, 5.38], [4.55, 13.47, 6.35], [6.89, 8.43, 2.98], [9.7, 0.51, 4.56], [13.5, 0.34, 10.09], [2.3, 6.47, 11.81], [2.21, 1.96, 7.17], [12.4, 11.53, 2.29], [9.06, 14.51, 7.99], [6.71, 1.41, 9.55], [5.46, 5.31, 9.78], [0.78, 13.89, 5.57], [9.83, 7.1, 6.33], [3.89, 3.22, 0.37], [0.35, 3.97, 13.97], [3.16, 14.37, 14.34], [3.91, 8.5, 8.95], [5.86, 14.19, 12.6], [12.35, 8.66, 4.67], [0.52, 7.56, 10.72], [12.63, 14.02, 14.43], [6.88, 3.07, 12.71], [0.84, 10.48, 3.86], [5.82, 12.76, 9.82], [7.48, 9.48, 13.99], [0.57, 14.69, 2.24], [1.2, 0.11, 13.17], [13.6, 11.36, 9.11], [0.35, 8.77, 7.17], [12.67, 10.38, 13.38], [10.44, 8.07, 1.03], [13.64, 2.69, 0.38], [9.82, 3.48, 6.86], [3.87, 8.58, 0.99], [0.13, 2.85, 4.02], [7.22, 3.24, 2.41], [3.24, 2.71, 10.91], [12.98, 1.61, 6.8], [2.13, 13.88, 9.33], [2.65, 11.07, 11.55], [12.96, 5.37, 6.34], [13.03, 6.72, 13.14], [6.62, 5.95, 14.79], [3.85, 8.74, 5.18], [11.53, 12.07, 5.97], [3.56, 12.19, 2.77], [12.26, 3.33, 11.77], [0.94, 6.52, 4.04], [0.93, 11.38, 0.12], [7.68, 8.06, 6.42], [12.17, 6.71, 9.5], [6.33, 10.68, 10.81], [12.68, 5.38, 2.4], [6.73, 14.31, 3.42], [3.73, 1.38, 3.47]], "Te": [[11.06, 3.66, 3.38], [10.2, 9.49, 11.33], [8.81, 13.66, 0.16], [9.79, 0.01, 12.47], [10.51, 3.89, 13.45], [11.24, 1.64, 10.11], [11.2, 10.92, 8.26], [9.0, 4.23, 9.23], [4.85, 10.7, 12.88], [13.33, 12.87, 11.11], [6.28, 14.74, 0.21], [1.93, 4.83, 0.9], [9.32, 10.4, 0.68], [7.88, 10.38, 7.41]]}}, "density": {"method": "The volume that VASP's r²SCAN+rVV10 gave after the learned potential's quench.", "known_error": "It was about 4% under the measured density in 32 chalcogenide glasses and films.", "g_per_cm3": 4.29}, "thermal_conductivity": {"method": "Calculated by the harmonic theory of Allen and Feldman, in r²SCAN+rVV10 without spin, by our plane-wave PAW DFT code. That relaxed the cell's atoms again at its volume, to 0.003 eV/Å, and found its force constants by perturbation theory, at 300 eV and Γ. They were interpolated to 4×4×4 wavevectors, with the long-ranged forces of the Born charges. A mode's diffusivity sums its couplings to the others by the heat flux, and we gave that sum's delta function a Gaussian's standard deviation of 0.37 meV, which is four spacings of the lower half of the modes. The modes have Bose–Einstein statistics, and the structure is frozen at every temperature. Anharmonicity, the long free paths of sound waves, any electrons' heat and a film's interfaces are left out.", "known_error": "It usually reads low, and it failed its check on changes. For about 35 chalcogenide glasses and films at room temperature, it gave a median of about 0.75 of the measured value, and 0.6 to 1.15 for eight in ten. Most bulk selenides read about 0.7, as did Ge₂Sb₂Te₅, the best-measured film, while one laboratory's films and two Te-rich glasses mostly read high. It followed the changes among bulk Ge–Ga–Se glasses, but among like tellurides it did worse than assuming none. Other temperatures are unchecked, and many such glasses soften or crystallise below 600 K.", "at_300_k_w_per_m_k": 0.125, "along_x_y_and_z_at_300_k_w_per_m_k": [0.104, 0.157, 0.114], "by_temperature_w_per_m_k": {"100 K": 0.113, "150 K": 0.119, "200 K": 0.123, "250 K": 0.124, "300 K": 0.125, "400 K": 0.126, "500 K": 0.127, "600 K": 0.127}}, "dielectric_response": {"method": "Perturbation theory in r²SCAN+rVV10 by our DFT code, on one shifted k-point, with the ions' part from the harmonic modes at Γ. One soft mode can dominate that part in a cell.", "known_error": "These weren't checked against measurements, and defect levels in a quenched cell's gap can inflate them. In 99 chalcogenide cells the electronic constant was a median 6% above that of a method in VASP, and the static one 9%.", "electronic_dielectric_constant": 6.87, "static_dielectric_constant": 9.39, "mean_born_charges_e": {"Ge": 2.41, "Se": -1.04, "Te": 0.49}}, "run_times": ["r²SCAN+rVV10 relaxation, perturbation theory with a field and Allen–Feldman sums in our DFT code (100 atoms): 3,017 s on 16 vCPUs (AMD EPYC)."]}